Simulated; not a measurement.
{"formula": "Al2Sn(BO3)2F2", "space_group": "I4_1/amd", "property": "relaxed structure and formation energy", "method": {"name": "r²SCAN", "program": "dft", "known_error": "On oxides and halides in our tests, it missed measured formation enthalpies by 0.07 eV per atom and volumes by 1% on average. Its competing phases and elements may have used any of our builds. Put on one zero, their energies agreed within 0.13 meV per atom in nine of ten, but about one magnetic run in fifty ended in another state."}, "notes": ["A learned potential took the relaxation's first steps, and DFT finished it. No distortion of lower symmetry was looked for, except any that an order of spins or orbitals brings, so the crystal may be unstable against one.", "The values with spin–orbit coupling rest on a further run, with no atom moved. All the others leave it out.", "The hull is built from a list of measured and predicted phases of these elements, in the same method. Most of those were relaxed by a learned potential and then loosely by DFT, which in a few left the potential's cell as it was.", "A label such as O1 counts that element's sites, in the structure's order.", "Our list of phases has no other structure of this formula, so none was compared.", "The gap in r²SCAN is typically 20 to 30% too narrow, by our tests."], "structure": {"origin_choice": 2, "cell": {"a": 11.868, "c": 10.301}, "sites": [["Al", "16f", 0.1229, 0, 0], ["Sn", "8e", 0, 0.25, 0.1565], ["B", "16h", 0, 0.0851, 0.7761], ["O", "16h", 0, 0.0138, 0.8801], ["O", "32i", 0.0957, 0.1276, 0.72], ["F", "16g", 0.2294, 0.4794, 0.875]], "relaxed_in": "r²SCAN", "before_relaxation": {"source": "a measured one from the Crystallography Open Database", "space_group": "I4_1/amd", "origin_choice": 2, "cell": {"a": 11.828, "c": 10.242}, "sites": [["Al", "16f", 0.123, 0, 0], ["Sn", "8e", 0, 0.25, 0.1576], ["B", "16h", 0, 0.0848, 0.775], ["O", "16h", 0, 0.0134, 0.8798], ["O", "32i", 0.0955, 0.1278, 0.7194], ["F", "16g", 0.2295, 0.4795, 0.875]]}}, "values": {"formation_energy_eV_per_atom": -2.889, "energy_above_hull_meV_per_atom": 0, "cohesive_energy_eV_per_atom": 6.09, "band_gap_eV": 4.69, "gap_is_direct": false, "least_direct_gap_eV": 4.72, "density_g_per_cm3": 3.01, "volume_Å3_per_atom": 13.95, "magnetic_order": "none", "formation_energy_with_spin_orbit_eV_per_atom": -2.887, "band_gap_with_spin_orbit_eV": 4.67, "least_direct_gap_with_spin_orbit_eV": 4.7, "dimensions_of_bonding": 3, "is_polar": false, "nearest_neighbours_Å": {"B–O": 1.37, "Al–F": 1.82, "Sn–O": 2.26}, "neighbours": {"Al": "2 F at 1.82 Å and 4 O (2 at 1.86 and 2 at 1.92 Å) [AlF₂O₄ octahedron, angles 81 to 93°]", "Sn": "4 O at 2.26 Å [SnO₄, all to one side, with angles of 60, 80 and 109°]", "B": "3 O at 1.37 Å", "O1": "1 B at 1.37 Å and 2 Al at 1.92 Å", "O2": "1 B at 1.37 Å, 1 Al at 1.86 Å (B–O–Al 138°) and 1 Sn at 2.26 Å", "F": "2 Al at 1.82 Å (133° apart)"}, "shortest_distances_of_other_pairs_Å": {"Al–Al": 2.92, "Al–Sn": 3.68}, "lowest_mixture_of_other_formulas": [{"formula": "Al6(BO3)5F3", "space_group": "P6_3/m", "share_of_atoms": 0.595, "formation_energy_eV_per_atom": -3.122, "structure_is_from": "the Materials Project"}, {"formula": "Sn3B4O9", "space_group": "P2_1/c", "share_of_atoms": 0.205, "formation_energy_eV_per_atom": -2.142, "structure_is_from": "OQMD"}, {"formula": "AlF3", "space_group": "R-3c", "share_of_atoms": 0.123, "formation_energy_eV_per_atom": -3.87, "structure_is_from": "the Materials Project"}, {"formula": "SnO2", "space_group": "P4_2/mnm", "share_of_atoms": 0.058, "formation_energy_eV_per_atom": -1.869, "structure_is_from": "the Materials Project"}, {"formula": "Sn", "share_of_atoms": 0.019}], "energy_above_that_mixture_meV_per_atom": -8}, "measured": ["Measured at an unlisted temperature: a = 11.828 Å and c = 10.242 Å (Wang et al., New Journal of Chemistry, 2020; COD 7059611). The relaxed volume is 1.3% larger. In the measured cell, the relaxed fractional coordinates put every atom within 0.02 Å of its measured place.", "Measured: volume 13.78 Å³/atom (296 K, diffraction)."], "notes_on_the_results": {"notes": ["Through its 4 O and 2 F, Al shares an edge with 1 Al, and corners with 2 Al (Al–F–Al 133°), 2 Sn and 4 B. Through its 4 O, Sn shares edges with 2 B, and corners with 4 Al. Through its 3 O, B shares an edge with 1 Sn, and corners with 4 Al.", "The formation energy is relative to fcc Al, grey Sn, α-rhombohedral B, O₂ molecules and F₂ molecules.", "The relaxed crystal is itself among the listed phases, and the Materials Project or the COD lists a sample in its space group.", "No moments survive from a start with parallel spins.", "The band gap is indirect, from Γ to the zone-boundary point k = (1, 0, 0). The least direct gap lies at the zone-boundary point k = (1, 0, 0). Here k is in the reciprocal axes of the conventional cell."]}, "run_times": {"relaxation_and_ground_state": ["The learned potential PET-MAD, first guess at the structure, which DFT may not use (52 atoms): 16 s on 4 vCPUs (AMD EPYC).", "r²SCAN single point, 2 runs (52 atoms): 11 s (3×3×3 k-mesh, spin-polarised) and 12 s (4×4×4 k-mesh) on 16 vCPUs (AMD EPYC).", "r²SCAN single point (52 atoms, 2×2×2 k-mesh): 10 s on 4 vCPUs (AMD EPYC).", "r²SCAN relaxation (52 atoms, 3×3×3 k-mesh, 7 steps): 13 s on 16 vCPUs (AMD EPYC).", "r²SCAN single point with band energies, 2 runs (52 atoms, 3×3×3 k-mesh): 10 s (bands at 6 k-points) and 23 s (bands at 28 k-points) on 16 vCPUs (AMD EPYC).", "r²SCAN+SOC single point with band energies (52 atoms, 2×2×2 k-mesh, bands at 10 k-points): 29 s on 16 vCPUs (AMD EPYC).", "Together these used 28 vCPU-minutes."]}}